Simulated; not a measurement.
{"formula": "Pd2Cu5Au2", "space_group": "C2/m", "property": "optical response and colour of a metal", "method": {"name": "r²SCAN", "program": "dft", "known_error": "In our tests on 21 metals, its reflectance near 633 nm missed the measured one by 4 percentage points in the median, but by 19 to 28 in copper, TiN and AuAl₂, and in an earlier test by 38 in VN."}, "notes": ["The spectrum is that of independent particles, without local fields or spin–orbit coupling. The free electrons' damping isn't calculated, but taken as 0.1 eV. The transitions between bands are smeared by 0.1 eV, and their lifetimes, which would smooth peaks and dips, are left out.", "A reflectance is a flat surface's at normal incidence, and the colour is that of its mirror reflection in daylight. They and ε are means over polarisations. The film is free-standing and has that mean ε, and the sunlight is AM1.5G. The sphere is far smaller than the wavelength, and a value for a range is a mean over photon energy.", "r²SCAN puts the filled d bands of Cu and Au too high, so any transitions from them begin too low, in a true metal by some tenths of an eV.", "The lowest plasmon is taken as the first energy at which ε₁ rises through zero with an ε₂ under 2, or under 5 if that zero is sharp."], "structure": {"cell": {"a": 10.776, "b": 2.814, "c": 8.399, "beta": 105.53}, "sites": [["Pd", "4i", 0.3207, 0, 0.7795], ["Cu", "2a", 0, 0, 0], ["Cu", "4i", 0.3309, 0, 0.4558], ["Cu", "4i", 0.333, 0, 0.0934], ["Au", "4i", 0.0108, 0, 0.6762]], "relaxed_in": "r²SCAN", "starting_structure": "a calculated one from the Alexandria database"}, "values": {"unscreened_plasma_energy_of_free_electrons_eV": 6.74, "least_unscreened_plasma_energy_over_polarisations_eV": 6.46, "polarisation_of_plasmon_and_onset": "none, as they are those of the mean ε", "lowest_plasmon_eV": null, "interband_onset_eV": null, "reflectance_percent": {"450 nm": 57, "550 nm": 62, "633 nm": 65, "650 nm": 66}, "permittivity_at_633_nm": {"ε1": -10, "ε2": 15}, "interband_ε2": {"0.5 eV": 38, "0.75 eV": 18, "1 eV": 23, "1.25 eV": 21, "1.5 eV": 17, "2 eV": 14, "3 eV": 8.5, "5 eV": 5.4}, "plasmonic_quality_−ε1/ε2_at_633_nm": 0.69, "colour_CIELAB": {"L*": 83, "a*": 1, "b*": 5, "C*": 5}, "sunlight_absorbed_by_an_opaque_piece_percent": 29, "daylight_through_a_10_nm_film_percent": 30, "width_of_hyperbolic_range_eV": 0.0, "absorption_of_a_small_sphere_in_water_um2_per_um3": {"400 to 700 nm": 22, "700 to 1350 nm": 4.3}, "mean_interband_ε2_from_800_to_2500_nm": 21}, "ground_state": {"method": "r²SCAN", "program": "dft", "energy_above_hull_meV_per_atom": 48, "magnetic_order": "none"}, "notes_on_the_results": {"notes": ["The free electrons' plasma energy is 6.74 eV (7.0 nearly perpendicular to the ab plane, 6.7 along b and 6.5 at 8° from a). The mean ε₁ first rises through zero at 7.16 eV, but with an ε₂ of 3.4 that is too damped to count as a plasmon. With such a loss a zero counts only if its width is under a fifth of its energy, and this one's width is more than that energy. The mean ε has no plasmon up to 24 eV.", "The mean ε₂ of the transitions between bands is already over 1 at 0.3 eV, the lowest energy that is looked at, so no onset is given.", "The absorption of a small sphere of it in water has no strong, clear peak between 0.5 and 5 eV, but rises to 79 μm² per μm³ by 5 eV. The sphere's plasmon needs ε₁ near −3.5 and a small ε₂.", "From 6.75 eV to 7.30 eV, ε₁ is negative for one polarisation and positive for another, and that is the widest of several such stretches. But to count as hyperbolic it has to be larger in size than ε₂ in both, and no such range is 0.05 eV wide. Within that stretch it comes nearest at 7.08 eV, where ε is −0.17 + 3.6i along b and 0.17 + 3.4i at 18° from a."]}, "run_times": {"this_property": ["r²SCAN single point with independent-particle optics (9 atoms, 576 k-points, 288-point k-mesh for the optics, 136 bands, k·p interpolation between the k-points): 2.1 min on 16 vCPUs (Intel Xeon)."]}}